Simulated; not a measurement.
{"formula": "KLiCeO3", "space_group": "P2_1/m", "property": "band gap", "method": {"name": "HSE06, without phonons or spin–orbit coupling, but for the values that name the coupling", "program": "dft", "known_error": "In our three tests on gaps that end in an empty f level, HSE06 without spin–orbit coupling lay 0 to 1.1 eV above the measured optical gap."}, "notes": ["HSE06's band edges were sought on its k-mesh, at points where the ground state's bands lie at or near their edges, and where its own levels pointed to a narrower gap. So a place that symmetry doesn't fix is usually taken from those bands, and is only rough.", "Coordinates of k are in the reciprocal axes of the conventional cell."], "structure": {"cell": {"a": 7.43, "b": 3.558, "c": 7.563, "beta": 104.06}, "sites": [["K", "2e", 0.2405, 0.25, 0.1948], ["Li", "2e", 0.5923, 0.25, 0.0723], ["Ce", "2e", 0.1699, 0.25, 0.6733], ["O", "2e", 0.4529, 0.25, 0.8279], ["O", "2e", 0.8535, 0.25, 0.5329], ["O", "2e", 0.8578, 0.25, 0.1536]], "relaxed_in": "r²SCAN", "starting_structure": "a calculated one from the Alexandria database"}, "values": {"band_gap_eV": 4.24, "gap_type": "indirect", "valence_top_at": "near k = (0, 0.25, 0.5)", "conduction_bottom_at": "zone-boundary point k = (0.5, 0, −0.5)", "least_direct_gap_eV": 4.29, "least_direct_gap_at": "Γ", "band_gap_with_spin_orbit_eV": 4.16}, "ground_state": {"method": "r²SCAN", "program": "dft", "energy_above_hull_meV_per_atom": 38, "band_gap_eV": 2.58, "magnetic_order": "none"}, "notes_on_the_results": {"notes": ["The gap with spin–orbit coupling is HSE06's, less the 0.08 eV that the coupling takes from the gap in r²SCAN on this structure."]}, "run_times": {"this_property": ["HSE06 single point with band energies (12 atoms, 48 k-points, bands at 8 k-points): 2.0 min on 16 vCPUs (Intel Xeon).", "r²SCAN+SOC single point with band energies (12 atoms, 48 k-points, with a search for the band edges over many further k-points): 13 s on 16 vCPUs (Intel Xeon).", "Together these used 35 vCPU-minutes.", "Of these, the runs added for a study of the band edges with spin–orbit coupling (methods run: r²SCAN+SOC) used 3.5 vCPU-minutes.", "A calculation may also rest on runs that weren't added for it."]}}